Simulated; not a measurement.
{"formula": "KNiFe(PO4)2", "space_group": "P2_1/c", "property": "Bader charges", "method": {"name": "r²SCAN+U (U = 2.4 eV on Ni and 2.5 eV on Fe), with Bader's analysis of the density", "program": "our DFT code", "known_error": "In our tests on over 100 crystals, our DFT code's and VASP's mean charges of an element differed by 0.01 e in the median, and by about 0.3 e at most, in perchlorates, where our DFT code's match a calculation with all the electrons."}, "notes": ["Sites are numbered by element in the order of the structure's list, and are given only where an element's atoms differ by 0.05 e or more.", "A Bader charge is not an oxidation state: in a salt it's usually smaller, and in an alloy it also counts how the atoms share the space.", "Our own script averages the atoms' charges, and gives any maximum of the density on a bond between two like atoms of a non-metal or metalloid to those atoms.", "The remaining notes are on the crystal's structure and ground state.", "In our tests on oxides, the gap in r²SCAN with a U missed measured ones by 0.5 eV on average, and was about as often too wide as too narrow.", "r²SCAN+U can choose the wrong magnetic order, or give one to a crystal that really has none."], "caution": "The crystal's structure or ground state is in some doubt; see the notes after the results.", "structure": {"cell": {"a": 5.106, "b": 14.507, "c": 9.24, "beta": 104.75}, "sites": [["K", "4e", 0.1816, 0.1772, 0.3151], ["Ni", "4e", 0.2429, 0.0446, 0.9605], ["Fe", "4e", 0.2279, 0.6289, 0.8829], ["P", "4e", 0.2562, 0.6716, 0.5365], ["P", "4e", 0.3077, 0.0062, 0.6789], ["O", "4e", 0.056, 0.0476, 0.7248], ["O", "4e", 0.0829, 0.5862, 0.4681], ["O", "4e", 0.1162, 0.7447, 0.9447], ["O", "4e", 0.2249, 0.5817, 0.0886], ["O", "4e", 0.2365, 0.6887, 0.6972], ["O", "4e", 0.4121, 0.0785, 0.5855], ["O", "4e", 0.4497, 0.1644, 0.9707], ["O", "4e", 0.4931, 0.0124, 0.1699]], "relaxed_in": "r²SCAN+U (U = 2.4 eV on Ni and 2.5 eV on Fe)", "starting_structure": "a calculated one from the Materials Project"}, "values": {"mean_charges_e": {"K": 0.9, "Ni": 1.41, "Fe": 2.0, "P": 3.88, "O": -1.51}, "charges_of_unlike_sites_e": {"O1": -1.48, "O2": -1.5, "O3": -1.49, "O4": -1.53, "O5": -1.51, "O6": -1.51, "O7": -1.53, "O8": -1.53}, "mean_basin_volumes_Å3": {"K": 20.2, "Ni": 8.9, "Fe": 8.6, "P": 2.8, "O": 15.2}}, "ground_state": {"method": "r²SCAN+U", "program": "our DFT code", "energy_above_hull_meV_per_atom": 0, "magnetic_order": "ferrimagnetic", "kind_of_order_is_decided_in_this_method": false}, "notes_on_the_results": {"notes": ["The remaining notes are on the crystal's structure and ground state.", "The magnetic order is undecided, since the lowest states are too close to rank with confidence.", "The gap depends on the order: in r²SCAN+U and on the same k-points, another state, with opposed spins and no net moment, has a gap that is 0.20 eV wider."]}, "run_times": {"this_property": ["Our DFT code, r²SCAN+U single point with Bader charges (52 atoms, 64 k-points, spin-polarised): 2.9 min on 16 vCPUs (AMD EPYC)."]}}